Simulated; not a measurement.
{"formula": "TiIr7", "space_group": "Fm-3m", "property": "relaxed structure and formation energy", "method": {"name": "r²SCAN", "program": "dft", "known_error": "On alloys and other crystals with few anions or none in our tests, it missed measured formation enthalpies by 0.05 eV per atom and volumes by 1.5% on average. Its competing phases and elements may have used any of our builds. Put on one zero, their energies agreed within 0.13 meV per atom in nine of ten, but about one magnetic run in fifty ended in another state."}, "notes": ["A learned potential took the relaxation's first steps, and DFT finished it. No distortion of lower symmetry was looked for, except any that an order of spins or orbitals brings, so the crystal may be unstable against one.", "The values with spin–orbit coupling rest on a further run, with no atom moved. All the others leave it out.", "The hull is built from a list of measured and predicted phases of these elements, in the same method. Most of those were relaxed by a learned potential and then loosely by DFT, which in a few left the potential's cell as it was.", "In our tests the cohesive energies of 22 transition metals missed by 0.4 eV per atom on average, and a compound carries its elements' errors in proportion.", "The states at the Fermi level are averaged over about 0.1 eV.", "A label such as Ir1 counts that element's sites, in the structure's order.", "The formation energy is relative to ω-Ti (lower in r²SCAN than its usual form) and fcc Ir.", "Our list of phases has no other structure of this formula, so none was compared."], "values": {"formation_energy_eV_per_atom": -0.409, "energy_above_hull_meV_per_atom": 0, "cohesive_energy_eV_per_atom": 7.23, "band_gap_eV": 0.0, "states_at_fermi_level_per_eV_per_atom": 0.57, "unenhanced_sommerfeld_coefficient_mJ_per_K2_per_mol_of_atoms": 1.35, "density_g_per_cm3": 20.31, "volume_Å3_per_atom": 14.24, "magnetic_order": "none", "formation_energy_with_spin_orbit_eV_per_atom": -0.406, "band_gap_with_spin_orbit_eV": 0.0, "states_at_fermi_level_with_spin_orbit_per_eV_per_atom": 0.62, "dimensions_of_bonding": 3, "is_polar": false, "nearest_neighbours_Å": {"Ir–Ir": 2.72, "Ti–Ir": 2.72}, "neighbours": {"Ti": "12 Ir at 2.72 Å [cuboctahedron]", "Ir1": "12 Ir at 2.72 Å [cuboctahedron]", "Ir2": "2 Ti at 2.72 Å and 10 Ir at 2.72 Å [cuboctahedron]"}, "lowest_mixture_of_other_formulas": [{"formula": "TiIr3", "space_group": "Pm-3m", "share_of_atoms": 0.5, "formation_energy_eV_per_atom": -0.782, "structure_is_from": "the Materials Project"}, {"formula": "Ir", "share_of_atoms": 0.5}], "energy_above_that_mixture_meV_per_atom": -18}, "structure": {"cell": {"a": 7.696}, "sites": [["Ti", "4a", 0, 0, 0], ["Ir", "4b", 0.5, 0.5, 0.5], ["Ir", "24d", 0, 0.25, 0.25]], "relaxed_in": "r²SCAN", "before_relaxation": {"source": "a calculated one from the Alexandria database", "space_group": "Fm-3m", "cell": {"a": 7.746}, "sites": [["Ti", "4a", 0, 0, 0], ["Ir", "4b", 0.5, 0.5, 0.5], ["Ir", "24d", 0, 0.25, 0.25]]}}, "notes_on_the_results": {"notes": ["The relaxed crystal is itself among the listed phases, one from Alexandria.", "No lower state came from starting with parallel or opposed spins."]}, "run_times": {"relaxation_and_ground_state": ["The learned potential PET-MAD, first guess at the structure, which DFT may not use (8 atoms): 9 s on 4 vCPUs (Intel Xeon).", "r²SCAN single point, 14 runs (8 atoms): from 3 s (432 k-points, light settings) to 10 s (7×7×7 k-mesh, spin-polarised, light settings) on 4 vCPUs (AMD EPYC), summing to 85 s.", "r²SCAN single point, 2 runs (16 atoms, spin-polarised, light settings): 5 s (216 k-points) and 13 s (256 k-points) on 16 vCPUs.", "r²SCAN relaxation (8 atoms, 7×7×7 k-mesh, 4 steps): 6 s on 4 vCPUs (AMD EPYC).", "r²SCAN single point with band energies, 2 runs (8 atoms, bands at 72 k-points): 8 s (7×7×7 k-mesh) and 9 s (9×9×9 k-mesh) on 4 vCPUs (AMD EPYC).", "r²SCAN single point with density of states (8 atoms, 6×6×6 k-mesh, 12×12×12 k-mesh for the density of states): 7 s on 4 vCPUs (AMD EPYC).", "r²SCAN+SOC single point with density of states (8 atoms, 6×6×6 k-mesh, 12×12×12 k-mesh for the density of states): 10 s on 16 vCPUs (AMD EPYC).", "Together these used 16 vCPU-minutes."]}}